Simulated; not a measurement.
{"formula": "CuMg3O4", "space_group": "Pm-3m", "property": "optical response and colour of a metal", "method": {"name": "r²SCAN", "program": "dft", "known_error": "In our tests on 21 metals, its reflectance near 633 nm missed the measured one by 4 percentage points in the median, but by 19 to 28 in copper, TiN and AuAl₂, and in an earlier test by 38 in VN."}, "notes": ["The spectrum is that of independent particles, without local fields or spin–orbit coupling. The free electrons' damping isn't calculated, but taken as 0.1 eV. The transitions between bands are smeared by 0.1 eV, and their lifetimes, which would smooth peaks and dips, are left out.", "A reflectance is a flat surface's at normal incidence, and the colour is that of its mirror reflection in daylight. They and ε are means over polarisations. The film is free-standing and has that mean ε, and the sunlight is AM1.5G. The sphere is far smaller than the wavelength, and a value for a range is a mean over photon energy. The dip is the lowest clear local minimum from 390 to 750 nm, and its place is only rough.", "These are the figures of the magnetic order that is given, and can change much with that order. The plasma energy and colour can be far off if the moments are false. Its magnetic order, with its orbitals, has less symmetry than the structure, and so adds to any difference between polarisations. Domains, or warmth, would average that part out.", "The lowest plasmon is taken as the first energy at which ε₁ rises through zero with an ε₂ under 2, or under 5 if that zero is sharp. The strongest peak of energy loss can lie far higher.", "The remaining notes are on the crystal's structure and ground state.", "Without a U, r²SCAN can turn an insulating oxide or halide with moments into a metal.", "r²SCAN can give a metal moments that are too large, or that the real one lacks, and can choose the wrong order."], "values": {"unscreened_plasma_energy_of_free_electrons_eV": 2.84, "polarisation_of_plasmon_and_onset": "in the direction in which the crystal conducts best", "lowest_plasmon_eV": 2.1, "interband_onset_eV": null, "width_of_clear_window_above_plasmon_eV": 3.14, "reflectance_percent": {"450 nm": 1, "550 nm": 10, "633 nm": 51, "650 nm": 56}, "permittivity_at_633_nm": {"ε1": -0.77, "ε2": 0.72}, "dip_in_reflectance": {"wavelength_nm": 470, "reflectance_percent": 1}, "interband_ε2": {"0.5 eV": 8.6, "0.75 eV": 18, "1 eV": 6.6, "1.25 eV": 2.6, "1.5 eV": 1.5, "2 eV": 0.56, "3 eV": 0.14, "5 eV": 0.49}, "plasmonic_quality_−ε1/ε2_at_633_nm": 1.1, "colour_CIELAB": {"L*": 49, "a*": 41, "b*": 65, "C*": 76}, "sunlight_absorbed_by_an_opaque_piece_percent": 51, "daylight_through_a_10_nm_film_percent": 95, "width_of_hyperbolic_range_eV": null, "absorption_of_a_small_sphere_in_water_um2_per_um3": {"400 to 700 nm": 8.5, "700 to 1350 nm": 44}, "mean_interband_ε2_from_800_to_2500_nm": 7.4}, "structure": {"cell": {"a": 4.199}, "sites": [["Cu", "1a", 0, 0, 0], ["Mg", "3c", 0, 0.5, 0.5], ["O", "1b", 0.5, 0.5, 0.5], ["O", "3d", 0.5, 0, 0]], "relaxed_in": "r²SCAN", "starting_structure": "a calculated one from the Materials Project"}, "ground_state": {"method": "r²SCAN", "program": "dft", "energy_above_hull_meV_per_atom": 30, "magnetic_order": "antiferromagnetic"}, "notes_on_the_results": {"notes": ["The free electrons' plasma energy is 2.84 eV (3.2 along a, 3.2 along b and 1.9 along c). The plasmon is given for light polarised in the direction in which the crystal conducts best. With the transitions between bands, the lowest plasmon lies at 2.10 eV, where that polarisation's ε₁ rises through zero and ε₂, with the free electrons' part, is 0.27.", "Up to 8 eV, the mean ε₂ of the transitions between bands has local peaks of 18 at 0.8 eV, 0.27 at 3.5 eV and 1.4 at 6.5 eV. For light polarised in the direction in which the crystal conducts best, the ε₂ of the transitions between bands is already over 1 at 0.3 eV, the lowest energy that is looked at, so no onset is given. But it falls under 1 higher up. Counting only energies below 5 eV, it stays there longest from 1.36 eV, and that stretch ends at 5.23 eV. It stays under 1 from the plasmon up to 5.23 eV, which is a clear window of 3.14 eV.", "At 633 nm, by axis, ε is −1.3 + 1.4i along c, −0.52 + 0.36i along b and −0.52 + 0.36i along a. Depending on the polarisation, the reflectance runs from 44 to 55%, a contrast of 11 points.", "Between 0.5 and 5 eV, a small sphere of it in water absorbs with its most prominent peak at 1.49 eV, where its cross-section for each volume is 118 μm² per μm³ and ε is −3.3 + 1.0i for the polarisation that absorbs most. The sphere's plasmon needs ε₁ near −3.5 and a small ε₂.", "From 0.51 eV to 0.70 eV the crystal is hyperbolic: ε₁ is negative for one polarisation and positive for another, and in both larger in size than ε₂. The loss matters least at 0.59 eV, where ε is −26 + 15i along a and 16 + 8.9i along c. Its lower end is set by the positive ε₁, where ε is 6.8 + 7.5i along c. Its upper end is set by the positive ε₁, where ε is 26 + 28i along c.", "The order of its spins splits polarisations that the structure makes alike, so its contrast between polarisations and any hyperbolic range may owe something to that order, and aren't given as values."]}, "run_times": {"this_property": ["r²SCAN single point with independent-particle optics (16 atoms, 864 k-points, 52 empty bands, spin-polarised): 13 min on 16 vCPUs (Intel Xeon)."]}}